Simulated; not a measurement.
{"formula": "MgNi2Ge", "space_group": "Cmcm", "property": "relaxed structure and formation energy", "method": {"name": "r²SCAN", "program": "dft", "known_error": "On alloys and other crystals with few anions or none in our tests, it missed measured formation enthalpies by 0.05 eV per atom and volumes by 1.5% on average. Its competing phases and elements may have used any of our builds. Put on one zero, their energies agreed within 0.13 meV per atom in nine of ten, but about one magnetic run in fifty ended in another state."}, "notes": ["A learned potential took the relaxation's first steps, and DFT finished it. No distortion of lower symmetry was looked for, except any that an order of spins or orbitals brings, so the crystal may be unstable against one.", "The hull is built from a list of measured and predicted phases of these elements, in the same method. Most of those were relaxed by a learned potential and then loosely by DFT, which in a few left the potential's cell as it was.", "In our tests the cohesive energies of 22 transition metals missed by 0.4 eV per atom on average, and a compound carries its elements' errors in proportion.", "The states at the Fermi level are averaged over about 0.1 eV.", "The formation energy is relative to hcp Mg, ferromagnetic fcc Ni and diamond Ge."], "values": {"formation_energy_eV_per_atom": -0.252, "energy_above_hull_meV_per_atom": 106, "cohesive_energy_eV_per_atom": 3.98, "band_gap_eV": 0.0, "states_at_fermi_level_per_eV_per_atom": 0.32, "unenhanced_sommerfeld_coefficient_mJ_per_K2_per_mol_of_atoms": 0.75, "density_g_per_cm3": 6.57, "volume_Å3_per_atom": 13.54, "magnetic_order": "none", "dimensions_of_bonding": 3, "is_polar": false, "nearest_neighbours_Å": {"Ni–Ge": 2.34, "Mg–Ni": 2.7}, "neighbours": {"Mg": "8 Ni (4 at 2.70 and 4 at 2.78 Å), 3 Ge (1 at 2.74 and 2 at 2.79 Å) and 2 Mg at 3.15 Å", "Ni": "3 Ge (1 at 2.34 and 2 at 2.35 Å), 4 Mg (2 at 2.70 and 2 at 2.78 Å) and 4 Ni (1 at 2.80, 2 at 2.82 and 1 at 2.85 Å)", "Ge": "6 Ni (2 at 2.34 and 4 at 2.35 Å) and 3 Mg (1 at 2.74 and 2 at 2.79 Å)"}, "shortest_distances_of_other_pairs_Å": {"Ge–Ge": 3.15}, "lowest_mixture_of_other_formulas": [{"formula": "Mg6Ni16Ge7", "space_group": "Fm-3m", "share_of_atoms": 0.659, "formation_energy_eV_per_atom": -0.357, "structure_is_from": "the Materials Project"}, {"formula": "MgNiGe", "space_group": "Pnma", "share_of_atoms": 0.204, "formation_energy_eV_per_atom": -0.363, "structure_is_from": "the Materials Project"}, {"formula": "Mg2Ni3Ge", "space_group": "R-3m", "share_of_atoms": 0.136, "formation_energy_eV_per_atom": -0.355, "structure_is_by_analogy": true}], "energy_above_that_mixture_meV_per_atom": 106}, "structure": {"cell": {"a": 3.149, "b": 10.092, "c": 6.82}, "sites": [["Mg", "4c", 0, 0.0292, 0.25], ["Ni", "8f", 0, 0.3618, 0.0445], ["Ge", "4c", 0, 0.758, 0.25]], "relaxed_in": "r²SCAN", "before_relaxation": {"source": "a calculated one from the Alexandria database", "space_group": "Cmcm", "cell": {"a": 3.109, "b": 10.313, "c": 6.929}, "sites": [["Mg", "4c", 0, 0.0275, 0.25], ["Ni", "8f", 0, 0.3635, 0.042], ["Ge", "4c", 0, 0.757, 0.25]]}}, "notes_on_the_results": {"notes": ["Another structure of this formula, one built by analogy with a form of SrNi₂Ge, in space group P6_3/mmc, lies 48 meV per atom below the crystal. That structure has a formation energy of −0.301 eV per atom and 13.7 Å³ per atom, and is listed with 8 atoms in its primitive cell. On its own mesh of k-points, that structure's gap is zero in r²SCAN.", "No lower state came from starting with parallel spins."]}, "run_times": {"relaxation_and_ground_state": ["The learned potential PET-OMat, first guess at the structure, which DFT may not use (8 atoms): 9 s on 4 vCPUs (AMD EPYC).", "r²SCAN single point, 5 runs (8 atoms): from 12 s (288 k-points, light settings) to 29 s (864 k-points) on 4 vCPUs (Intel Xeon), summing to 1.8 min.", "r²SCAN relaxation (8 atoms, 400 k-points, 6 steps): 10 s on 16 vCPUs (AMD EPYC).", "r²SCAN single point with band energies (8 atoms, 432 k-points, bands at 355 k-points): 15 s on 16 vCPUs (Intel Xeon).", "Together these used 15 vCPU-minutes."]}}